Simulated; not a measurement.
{"formula": "Mn2WO5", "space_group": "C2/c", "property": "magnetocrystalline anisotropy and orbital moments", "method": {"name": "r²SCAN with spin–orbit coupling, in the projected form, by second variation, without the spins' canting", "program": "dft", "known_error": "On insulators with first-row d³ or high-spin d⁵ ions in our tests, it missed the measured anisotropy by up to 0.35 meV per magnetic atom. On eight of those in the DFT code, second variation missed by up to 0.13 meV, which was half of that crystal's measured value, and gave the wrong sign for one with a tiny anisotropy. r²SCAN has no unique form for spins that can tilt. On 60 random magnets with small cells, in the DFT code but with older PAW data and coarser k-meshes, the spin–orbit part in its multicollinear form, which we trust less, differed from the projected form's by a median of 21%, and had the other sign for 6."}, "notes": ["These values belong to the calculated collinear order, which may well not be the real one, and another order would have others.", "The anisotropy is for 0 K, and includes the dipolar energy. We haven't tested the orbital moments against measurements.", "The remaining notes are on the crystal's structure and ground state.", "In our tests on oxides of divalent Mn or Ni, the gap in r²SCAN with a U was mostly too narrow, by up to 1.8 eV.", "r²SCAN+U can choose the wrong magnetic order, or give one to a crystal that really has none."], "caution": "Some of these results are doubtful; see the notes after them.", "structure": {"cell": {"a": 10.829, "b": 5.187, "c": 7.274, "beta": 111.72}, "sites": [["Mn", "8f", 0.1435, 0.4982, 0.2555], ["W", "4a", 0, 0, 0], ["O", "4e", 0, 0.8436, 0.25], ["O", "8f", 0.0801, 0.3092, 0.4614], ["O", "8f", 0.1698, 0.1469, 0.1366]], "relaxed_in": "r²SCAN+U (U = 1.7 eV on Mn and 3 eV on W)", "starting_structure": "a calculated one from the Alexandria database"}, "values": {"anisotropy_constant_MJ_per_m3": 0.068, "anisotropy_energy_meV_per_magnetic_atom": 0.02, "easy_axis": "b", "hard_axis": "[−0.20 0 1]", "direction_is_clear_of_the_known_error": false, "orbital_moments_μB": {"spins along b": {"W": -0.001}, "spins along [1 0 0.89]": {"W": -0.004}}}, "ground_state": {"method": "r²SCAN+U", "program": "dft", "energy_above_hull_meV_per_atom": 50, "magnetic_order": "antiferromagnetic"}, "notes_on_the_results": {"notes": ["In the calculated order, spins are opposed in all of the Mn–Mn pairs at 3.08 Å and in all at 3.49 Å. The real crystal's pattern can be another.", "Spin–orbit coupling is added to the collinear state by second variation. In r²SCAN the spin moments within atomic spheres are Mn ±4.02, W ±0.03 μB. This calculation leaves out the U, so its moments and gap differ from the ground state's. Without spin–orbit coupling, and on a rough k-mesh, the gap is about 1.4 eV.", "The easiest direction comes out as b. Spins along [1 0 0.89] cost 0.0200 meV per magnetic atom more, and along [−0.20 0 1], the hardest, 0.2433. The barrier between the first two is K = 0.068 MJ/m³, to within about 0.008 from the k-points and their smearing. K is less than semilocal functionals usually miss by in an insulator, so which direction is easier isn't settled.", "In meV per magnetic atom, the energy along [1 0 0.89] less that along b is made of +0.0081 from spin–orbit coupling in second variation and +0.0120 from the dipolar fields between the atoms (without a sample's shape). Half the change in each element's spin–orbit energy is Mn +0.0498, W −0.0394, O −0.0031. That splits what two elements cause together equally between them, and would add up to the first part if second order were exact.", "Orbital moments are means over a site's atoms, projected on orthogonalised (Löwdin) atomic orbitals, in second variation, and positive where parallel to the atom's spin.", "The elements' parts nearly cancel, so second variation may be far off a self-consistent result.", "The dipolar part is summed over the spin density of the run without spin–orbit coupling. It leaves out each atom's field on itself, taking an atom to be all the points that lie nearest to it. With touching spheres as the atoms, it would be +0.0097 meV per magnetic atom, in place of +0.0120.", "In its projected form, r²SCAN sees the spin density only along the direction that is being tested, so a tilt of the spins away from that direction has no exchange field. Symmetry lets the spins cant when they lie along some of these directions. The projected form leaves out the energy of that canting, which can exceed the whole anisotropy, and reverse its sign. Second variation in the multicollinear form, which includes canting but can also give an ion a false anisotropy, above all one of spin ½, would make the whole energy along [1 0 0.89] less that along b +0.055 meV per magnetic atom, in place of +0.020.", "The finest k-mesh has 480 points, with a smearing of 0.05 eV. The directions are compared by their free energies at that smearing. The PAW data and the cutoff, of 594 eV, are the defaults of the DFT code."]}, "run_times": {"this_property": ["r²SCAN single point (16 atoms, 60 k-points, spin-polarised): 21 s on 4 vCPUs (Intel Xeon).", "NumPy and SciPy, dipolar sum over the spin density: 8 s on 4 vCPUs (Intel Xeon).", "r²SCAN single point with force-theorem magnetic anisotropy, continued from the converged state, 2 runs (16 atoms, 60 k-points, 480-point k-mesh for the non-self-consistent bands, spin-polarised): 3.3 to 3.5 min each on 4 vCPUs (Intel Xeon).", "Together these used 29 vCPU-minutes."]}}